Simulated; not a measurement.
{"formula": "CaAg2O4", "space_group": "I4_1/a", "property": "point defect", "of": {"defect": "Ag vacancy"}, "method": {"name": "HSE06 supercell at one k-point, with the atoms held where r²SCAN left them after a search in PBEsol, and corrected for its size", "program": "VASP 6.6.1, with our DFT code for the band gap and the permittivities, and pydefect 0.10.1 for the correction"}, "notes": ["Charges from +3 to −3 were calculated, in a supercell of 70 atoms whose images lie 10.1 Å apart. There, at one mean-value k-point, away from Γ, VASP relaxed 46 defect structures with PBEsol, and then, with r²SCAN, the best at each charge that the defect held. A relaxation stops, often at its first step in the second functional, once it is predicted to gain under 4 meV more in the first or 8 meV in the second, and that gain is counted. One that runs out of steps may have up to 50 meV left. The size correction (after Kumagai and Oba) uses a static permittivity of 10.5 to 13.5 by axis.", "At a charge of −1 or above, the vacancy's holes can bond the anions around it in many ways. So further starting structures brought those anions together, or moved one towards the empty site. The most promising new structures, if any, were also relaxed in r²SCAN, and count where it finds them clearly lower. A still lower one isn't ruled out.", "Only the nearest neighbours are listed, so longer bonds may be left out.", "The remaining notes are on the crystal's structure and ground state.", "In our tests on oxides and fluorides of Cu or Ag that is beyond divalent, the gap in r²SCAN was typically 45 to 65% narrower than HSE06's, which may itself be too wide."], "caution": "Some of these results are doubtful; see the notes after them.", "structure": {"origin_choice": 2, "cell": {"a": 5.939, "c": 10.056}, "sites": [["Ag", "8c", 0, 0, 0], ["Ca", "4b", 0, 0.25, 0.625], ["O", "16f", 0.1488, 0.0456, 0.8233]], "relaxed_in": "r²SCAN", "starting_structure": "a calculated one from the Materials Project"}, "values": {"host_band_gap_eV": 2.48, "stable_charges": [3, 2, 1, 0, -1], "transition_levels": [{"charges": "+3/+2", "above_valence_band_eV": 0.32, "below_conduction_band_eV": 2.16}, {"charges": "+2/+1", "above_valence_band_eV": 1.11, "below_conduction_band_eV": 1.37}, {"charges": "+1/0", "above_valence_band_eV": 1.67, "below_conduction_band_eV": 0.81}, {"charges": "0/-1", "above_valence_band_eV": 2.02, "below_conduction_band_eV": 0.46}]}, "ground_state": {"method": "r²SCAN", "program": "our DFT code", "energy_above_hull_meV_per_atom": 0, "magnetic_order": "none"}, "notes_on_the_results": {"notes": ["VASP then ran HSE06 on seven of the defect's structures and on the perfect cell, with the atoms held. Those are the states that were stable in r²SCAN or might become so, and the hybrid hasn't tested any other charge. The valence-band top is the perfect cell's highest level, moved by r²SCAN's step from its k-point to the true top, and the gap of 2.5 eV is HSE06's by our DFT code.", "As the Fermi level rises through the gap, the defect's charge goes from +3 to +2, then +1, then 0, then −1. (+3/+2) lies 0.32 eV above the valence-band top and 2.16 eV below the conduction-band bottom. (+2/+1) lies 1.11 eV above the valence-band top and 1.37 eV below the conduction-band bottom. (+1/0) lies 1.67 eV above the valence-band top and 0.81 eV below the conduction-band bottom. (0/−1) lies 2.02 eV above the valence-band top and 0.46 eV below the conduction-band bottom.", "Counting from the valence-band top, the study from r²SCAN's energies, in the same gap, has (+3/+2) at 0.42 eV; (+2/+1) at 1.18 eV; (+1/0) at 1.76 eV; (0/−1) at 1.98 eV.", "At a charge of −1, one O atom nearby moves 1.2 Å towards the site, and then has 1 O at 1.43 Å. At a charge of 0, with one unpaired electron and 61% of the atoms' spin on one Ag and one O, one O atom nearby moves 1.0 Å, and then has 1 O at 1.45 Å, while 2 other O atoms move 0.6 to 0.7 Å, and 4 atoms have between them formed 2 O–O bonds of 1.45 Å. At a charge of +1, its 4 nearest O (at first 2.00 Å away) move by up to 0.5 Å inwards, and 4 atoms have between them formed 2 O–O bonds of 1.45 Å. At a charge of +2, with one unpaired electron and 87% of the atoms' spin on four O, one O atom nearby moves 1.0 Å, and then has 1 O at 1.38 Å, while 3 other O atoms move 0.6 to 1.0 Å, and 4 atoms have between them formed 2 O–O bonds of 1.38 Å. At a charge of +3, one O atom nearby moves 1.1 Å towards the site, and then has 1 O at 1.32 Å, while 3 other O atoms move 0.8 to 1.0 Å towards the site, and 4 atoms have between them formed 2 O–O bonds of 1.32 Å.", "At a charge of +3, HSE06 leaves a force of 1.1 eV/Å, net of any in the perfect cell, on an atom, so that state might gain up to some tenths of an eV by relaxing.", "HSE06 often makes so wide a gap too narrow, by a few tenths of an eV or, in the widest, by over 2 eV, so levels may lie further from one edge or both than is given, and one just inside the true gap may be missed.", "The remaining notes are on the crystal's structure and ground state.", "Learned potentials relaxed some other structures of this formula and put them higher, and DFT didn't calculate them, so one may still be lower."], "on_the_method": {"known_error": "This sort of defect wasn't checked systematically, but donors' levels deeper than 0.1 eV were 0.3 eV from measured ones on average, and anion vacancies' 0.5 eV."}}, "run_times": {"this_property": ["Our DFT code, r²SCAN single point (14 atoms, 4×4×4 k-mesh): 6 s on 4 vCPUs (Intel Xeon Platinum 8488C).", "Our DFT code, HSE06 single point with band energies (14 atoms, 5×5×5 k-mesh, bands at 2 k-points): 89 s on 16 vCPUs (Intel Xeon).", "Our DFT code, r²SCAN single point with band energies (14 atoms, 5×5×5 k-mesh, bands at 4 k-points): 15 s on 4 vCPUs (Intel Xeon).", "Our DFT code, r²SCAN DFPT Γ-point phonons, permittivity and Born charges with their ground state (14 atoms, 128 k-points, further k-points of its own for the field's response): 41 s on 16 vCPUs (AMD EPYC).", "pydefect, finite-size charge corrections, 66 runs: 1 to 3 s each on 4 vCPUs, summing to 2.5 min.", "Its runs, timed or not, include those on the perfect crystal, and the semilocal search for the defect's structures."]}}